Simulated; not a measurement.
{"formula": "RbAg3Zn4F12", "space_group": "Im-3", "property": "effective masses", "method": {"name": "r²SCAN without spin–orbit coupling or phonons, as the bare bands' conductivity masses, averaged over each edge's carriers at 300 K", "program": "The DFT code and BoltzTraP2 26.3.1", "known_error": "We have no test on bands as narrow as its holes', whose masses depend strongly on the functional, and whose real carriers often hop as small polarons, while in our tests the electrons' masses of 12 semiconductors were 8% off HSE06's."}, "notes": ["The distance to the next band is the least at one k-point, among the states within 0.1 eV of the edge.", "A density-of-states mass gives the effective density of states at 300 K, and can lie under the conductivity mass where a band isn't parabolic.", "The remaining notes are on the crystal's structure and ground state.", "r²SCAN puts Cu's and Ag's filled d levels too high, so such a compound's gap is typically 1 to 2 eV too narrow, and can close."], "structure": {"cell": {"a": 7.993}, "sites": [["Rb", "2a", 0, 0, 0], ["Ag", "6b", 0, 0.5, 0.5], ["Zn", "8c", 0.25, 0.25, 0.25], ["F", "24g", 0, 0.2176, 0.2834]], "relaxed_in": "r²SCAN", "starting_structure": "a calculated one from the Alexandria database"}, "values": {"electron_mass_mₑ": 0.45, "electron_density_of_states_mass_mₑ": 0.45, "effective_density_of_conduction_states_at_300_K_per_cm3": 7.6e+18, "conduction_bottom_at": "Γ", "distance_to_the_next_conduction_band_eV": 3.74, "hole_mass_mₑ": 30, "hole_density_of_states_mass_mₑ": 26, "effective_density_of_valence_states_at_300_K_per_cm3": 3.3e+21, "valence_top_at": "Γ", "distance_to_the_next_valence_band_eV": 0.0}, "ground_state": {"method": "r²SCAN", "program": "dft", "energy_above_hull_meV_per_atom": 4, "magnetic_order": "none"}, "notes_on_the_results": {"notes": ["Three bands meet at the valence top, to within 5 meV."]}, "run_times": {"this_property": ["r²SCAN single point with band energies, 3 runs (20 atoms, 32 k-points): from 5 s (bands at 11 k-points) to 16 s (bands at 32 k-points) on 4 vCPUs, summing to 27 s.", "r²SCAN single point with band energies, 3 runs (20 atoms, 32 k-points): from 4 s (bands at 52 k-points) to 38 s (bands at 320 k-points) on 16 vCPUs, summing to 64 s.", "BoltzTraP2, band interpolation and Boltzmann transport (20 atoms, 4 bands, 89 irreducible k-points): 7 s on 4 vCPUs (AMD EPYC).", "Together these used 19 vCPU-minutes."]}}